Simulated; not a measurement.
{"formula": "Co6GaAl5", "space_group": "Cmmm", "property": "magnetic ground state among collinear orders", "method": {"name": "r²SCAN", "program": "dft", "known_error": "On metals of V to Ni other than oxides and halides in our tests, it told rightly whether a magnet has a net moment or is an antiferromagnet in 82 of 96, made strong magnets' net moments 14% too large on average, and gave moments to 13 of 22 that have no magnetic order. Its competing phases and elements may have used one too. Put on one zero, their energies agreed within 0.13 meV per atom in nine of ten, but about one magnetic run in fifty ended in another state."}, "notes": ["The moments are spins alone, and a site's is that within a sphere whose radius is about 0.4 of its atom's shortest bond.", "A label such as Co1 counts that element's sites, in the structure's order.", "r²SCAN can give a metal moments that are too large, or that the real one lacks, and can choose the wrong order."], "caution": "Some of these results are doubtful; see the notes after them.", "values": {"magnetic_order": "antiferromagnetic", "kind_of_order_is_decided_in_this_method": true, "net_moment_μB_per_formula_unit": 0.0, "site_moments_μB": {"Co1": [0.66, -0.66], "Co2": [0.62, -0.62]}, "list_of_orders": [{"order": "spins opposed in all of the Co1–Co2 pairs at 2.83 Å and half of the Co2–Co2 pairs at 2.83 Å", "energy_meV_per_magnetic_atom": -20}, {"order": "spins opposed in half of the Co1–Co2 pairs at 2.83 Å and 1/4 of the Co2–Co2 pairs at 2.83 Å (0.5 μB on Co)", "energy_meV_per_magnetic_atom": -18.4}, {"order": "the ground state's order (spins opposed in half of the Co1–Co2 pairs at 2.83 Å and 3/4 of the Co2–Co2 pairs at 2.83 Å)", "energy_meV_per_magnetic_atom": -18.1}, {"order": "parallel spins (0.2 μB on Co)", "energy_meV_per_magnetic_atom": 0}]}, "structure": {"cell": {"a": 4.032, "b": 12.099, "c": 5.622}, "sites": [["Co", "4k", 0, 0, 0.2498], ["Co", "8n", 0, 0.3334, 0.2501], ["Ga", "2b", 0.5, 0, 0], ["Al", "2c", 0.5, 0, 0.5], ["Al", "4i", 0, 0.1678, 0], ["Al", "4j", 0, 0.1669, 0.5]], "relaxed_in": "r²SCAN", "starting_structure": "a calculated one from the Alexandria database"}, "ground_state": {"method": "r²SCAN", "program": "dft", "energy_above_hull_meV_per_atom": 0}, "notes_on_the_results": {"notes": ["By their coarse meshes of k-points, the list's energies can be several meV off.", "Spins are opposed in all of the Co1–Co1 pairs at 2.81 Å and in all of the Co2–Co2 pairs at 2.81 Å.", "This is the lowest state found from 35 collinear starts. The list's distances and energies, per Co, are from rougher runs with fewer k-points, on the structure relaxed from parallel spins. With the two compared states relaxed and with the full k-points, this state lies 26 meV per Co below parallel spins. The order that is lowest in the list ends 0.3 meV per Co above this one. The list leaves out further states, from −17.4 up.", "In its magnetic order, a distortion strains the crystal by up to 1.5%, which is averaged out in the structure that is given."]}}